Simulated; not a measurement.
{"formula": "Pr2Fe17", "space_group": "R-3m", "property": "plasma frequency and Fermi velocity", "method": {"name": "r²SCAN", "program": "Our DFT code and BoltzTraP2 26.3.1", "known_error": "In our tests on 28 metals, its plasma frequencies missed the measured ones by 13% in the median and were mostly too high, most of all in the magnets Fe and FeSn, at 1.7 and 2.6 times the measured."}, "notes": ["BoltzTraP2 interpolated the bands from 1794 irreducible k-points. The sums over the Fermi surface are at 300 K, without spin–orbit coupling. The plasma frequency is Drude's, unscreened. All electrons are taken to have one mean free path λ, which isn't calculated. Correlations that make electrons heavier are left out.", "These are the figures of the magnetic order that is given, and can change much with that order.", "The remaining notes are on the crystal's structure and ground state.", "Pr is calculated as trivalent, with its 4f electrons held in the core, so their moment and levels are left out. Its PAW file is pslibrary's, regenerated with an added f projector that was set by agreement with VASP.", "r²SCAN puts the magnetic metals Cr, Fe and Co too low in energy beside many of their compounds, so one that has been made can seem unstable, most of all where that element is among its competing phases.", "r²SCAN can give a metal moments that are too large, or that the real one lacks, and can choose the wrong order."], "structure": {"cell": {"a": 8.63, "c": 12.61}, "sites": [["Pr", "6c", 0, 0, 0.3394], ["Fe", "6c", 0, 0, 0.0952], ["Fe", "9d", 0.5, 0, 0.5], ["Fe", "18f", 0.2867, 0, 0], ["Fe", "18h", 0.1647, 0.8353, 0.1758]], "relaxed_in": "r²SCAN", "starting_structure": "a measured one from the Crystallography Open Database"}, "values": {"plasma_frequency_eV": 3.13, "rms_fermi_velocity_1e5_m_per_s": 2.74, "resistivity_times_mean_free_path_1e-16_ohm_m2": 19.2, "lowest_plasma_frequency_eV": 3.12, "highest_plasma_frequency_eV": 3.16, "resistivity_times_mean_free_path_along_best_axis_1e-16_ohm_m2": 18.1, "resistivity_times_mean_free_path_along_worst_axis_1e-16_ohm_m2": 19.8, "spin_polarisation_of_current_percent": 72}, "ground_state": {"method": "r²SCAN", "program": "our DFT code", "energy_above_hull_meV_per_atom": 69, "magnetic_order_without_4f_moments": "ferromagnetic"}, "notes_on_the_results": {"notes": ["The plasma frequency is 3.12 eV in the ab plane and 3.16 along c, with a root mean square of 3.13.", "The resistivity times λ is 19.8 × 10⁻¹⁶ Ω m² in the ab plane and 18.1 along c, with a harmonic mean of 19.2.", "The mean plasma frequency is 2.91 eV for the majority spin and 1.16 eV for the minority spin, which add in squares. In these sums the two spins have 0.15 and 0.56 states per eV and atom, with root-mean-square velocities of 5.49 and 1.15 × 10⁵ m/s. With one relaxation time, the current's spin polarisation is 72%, in favour of the majority spin."]}, "run_times": {"this_property": ["Our DFT code, r²SCAN single point with band energies, 23 runs (19 atoms, 400 k-points, spin-polarised): from 35 s (bands at 44 k-points) to 82 s (bands at 224 k-points) on 16 vCPUs (AMD EPYC), summing to 25 min.", "BoltzTraP2, band interpolation and Boltzmann transport, 5 runs (19 atoms, 18 bands): from 6 s (44 irreducible k-points) to 24 s (1,794 irreducible k-points) on 4 vCPUs (AMD EPYC), summing to 54 s.", "Together these used 6.7 vCPU-hours."]}}